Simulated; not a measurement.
{"material": "amorphous SiO₂/largely crystalline HfO₂ with an oxide layer of 50% Dy and 50% Ta", "family": "dipole layers between amorphous silica and largely crystalline hafnia", "design": {"dopant": "Ta", "codopant": "Dy", "share": 50}, "added_cations_1e14_per_cm2": {"Dy": 3.63, "Ta": 3.63}, "method": "Learned potentials made this structure. NEP89 quenched the two films, and PET-MAD relaxed them, and then, with every mass set to 25 u, melted the middle of the stack at 5000 K, held it at 3200 K for 4.5 ps, cooled it to 1400 K in 9 ps and then to 100 K, and relaxed it. r²SCAN in our DFT code at 500 eV (PAW, Γ point, dipole correction) then relaxed it for up to 12 steps, towards 0.12 eV/Å. Atoms tagged 0 stayed where the potentials put them, and those tagged 2 moved as one body. The undoped stacks' and crystalline oxides' values were calculated beforehand in our DFT code, with the same PAW files. A threshold shift is the vacuum step of a blank, which is the same stack with a layer of HfO₂, less this stack's. The learned potential is poor for open 4f shells, so it melted Y in place of Dy, and only the DFT relaxation tells the two apart. There Dy is trivalent, with its 4f electrons held in the core, so their levels are left out of the gap.", "check_against_measurements": "This method missed its check: for six elements, differences between mean shifts were 0.32 V off, where 0.25 was allowed and predicting no change gives 0.44. That supports a large change's direction, and not its size. The other quantities are unchecked. Measured with Dy alone, in other stacks: about −0.25 V from a 1 nm cap, of which an unknown share reached the interface (Van Elshocht et al., Journal of Vacuum Science and Technology B 27, 209, 2009).", "limits": "There is no silicon channel, gate metal or fixed charge, and the layer was put at the interface by hand. The potentials have no explicit long-range electrostatics. PET-MAD's energies favour large dipoles more than r²SCAN's do, so it probably exaggerates differences between layers. The slab's free faces can set its gap. The melt's height is fixed by an assumed volume for each oxide, which the added thickness mostly repeats.", "note": "This is one small glass. Its step scatters from glass to glass by 0.6 to 1.2 V, depending on the layer, so only the mean of many is a prediction. A state's shares are as our DFT code divides it among the atoms, and another division would give other shares.", "caution": "Some of these results are doubtful; see the notes after them.", "zero_of_the_shifts": "The blank only adds HfO₂ to HfO₂, which should shift nothing, yet its vacuum step lies 0.26 ± 0.05 V from that of the stack with no layer, for an unknown cause. So the zero of these shifts is unsure by about that much, and those from the blank were mostly more negative than the measured ones. This layer's mean shift is negative from the blank and positive from the stack with no layer, so the calculation doesn't show which way it moves a threshold.", "threshold_shift_of_all_cells_V": {"mean": -0.116, "standard_error": 0.074, "cells": 128, "mean_from_the_stack_with_no_layer": 0.149}, "r2SCAN": {"vacuum_step_hafnia_less_silica_eV": -2.383, "slab_gap_eV": 3.714, "highest_filled_state_shares": {"O": 0.95, "Si": 0.02, "Hf": 0.0, "Ta": 0.0, "Dy": 0.03}, "lowest_empty_state_shares": {"O": 0.39, "Si": 0.0, "Hf": 0.55, "Ta": 0.06, "Dy": 0.0}, "threshold_shift_V": 1.093, "largest_force_left_eV_per_angstrom": 0.162, "dopants": {"Dy": {"effective_coordination_number": 4.83, "oxygen_bond_angstrom": 2.24, "share_of_its_oxygens_on_Si": 0.5, "share_of_its_oxygens_on_Hf": 0.45}, "Ta": {"effective_coordination_number": 5.08, "oxygen_bond_angstrom": 1.958, "share_of_its_oxygens_on_Si": 0.41, "share_of_its_oxygens_on_Hf": 0.59}}, "Si_O_Si_bridges": 40, "oxygens_on_one_Si": 16, "O_O_bonds": 0}, "structure_from_the_learned_potentials": {"cell_angstrom": [10.5, 10.5, 29.0], "elements": "O Si O Si O O O Si Si Si Si O O O O O O O Si O O O O O O O O Si Si O O O Si Si Si Si O O O O O Si O Si Si O O Si O O O Si Si Si O O Si O O O O O O O O O O Si Si O O Si O O O Hf Hf O O O O Hf Hf O O Hf O O O Hf Hf O Hf O O O O O O Hf Hf Hf O Hf Hf O O O O O O O O O Hf Hf Hf O O O O Hf Hf O O O Hf O O Hf O Hf Hf O Hf O O O O Hf O O O O Ta O O Dy O O O Dy O Dy O O O O O Ta O Dy Ta O Ta O O O", "tags": "000111001000100001110011001000101100001100001110000111111100111110111110122111221122221221111121112222111211111111122221222222111121212122122222111111111111111111111111", "positions_angstrom": [[5.39, 8.342, 5.675], [2.246, 3.444, 5.758], [2.34, 6.485, 7.743], [3.499, 8.806, 10.825], [9.155, 5.243, 10.434], [7.688, 1.434, 11.589], [1.194, 2.421, 5.041], [0.856, 8.887, 6.257], [8.103, 5.781, 9.299], [4.861, 2.137, 6.373], [2.404, 6.354, 6.114], [0.125, 1.775, 7.366], [7.256, 8.816, 9.645], [1.341, 10.381, 5.82], [5.27, 7.155, 7.99], [6.27, 3.005, 6.385], [5.158, 4.375, 8.233], [3.43, 3.782, 9.988], [1.84, 1.02, 10.952], [3.591, 8.137, 12.322], [3.773, 2.955, 5.466], [7.704, 4.504, 8.269], [0.83, 8.223, 16.296], [6.461, 3.932, 11.868], [3.962, 6.274, 5.745], [1.108, 8.76, 7.854], [2.415, 7.981, 9.99], [6.443, 4.4, 7.238], [5.823, 9.786, 6.288], [7.312, 9.922, 5.699], [0.498, 0.601, 11.696], [1.628, 7.661, 5.518], [2.681, 3.767, 11.429], [6.783, 5.491, 11.929], [0.986, 2.712, 8.346], [5.941, 8.342, 8.846], [6.418, 5.698, 6.246], [5.719, 9.681, 7.917], [2.964, 10.336, 10.885], [9.332, 6.674, 15.218], [4.353, 1.982, 7.924], [0.433, 1.247, 5.862], [5.031, 0.62, 5.815], [8.786, 10.09, 6.252], [0.075, 7.678, 14.888], [4.904, 8.571, 10.105], [6.668, 0.627, 15.753], [1.553, 7.498, 8.756], [9.752, 8.802, 5.989], [9.444, 0.815, 5.4], [1.853, 4.984, 5.423], [6.322, 2.307, 11.613], [0.218, 5.071, 10.087], [4.647, 7.445, 13.321], [8.276, 2.102, 17.315], [5.38, 1.781, 12.816], [7.909, 1.68, 15.75], [6.905, 6.082, 10.385], [0.121, 3.906, 8.993], [8.699, 10.322, 7.868], [9.7, 9.197, 10.128], [8.576, 7.181, 8.483], [5.61, 2.312, 10.126], [0.505, 6.508, 9.443], [1.574, 1.704, 9.481], [2.088, 3.343, 7.357], [1.232, 4.602, 11.262], [8.709, 8.888, 8.938], [4.628, 3.092, 9.11], [7.964, 5.518, 13.093], [10.168, 4.046, 14.408], [5.295, 6.881, 6.388], [3.351, 5.798, 17.515], [7.686, 0.787, 23.955], [7.358, 9.537, 22.142], [7.062, 7.805, 18.363], [7.22, 0.667, 18.536], [3.469, 4.366, 19.827], [10.126, 0.792, 23.904], [4.829, 9.543, 21.945], [3.309, 4.447, 12.723], [2.077, 4.275, 18.309], [0.995, 4.287, 22.43], [2.435, 4.286, 23.957], [4.876, 7.792, 23.904], [8.831, 6.037, 23.53], [8.518, 6.504, 18.636], [7.686, 4.287, 23.959], [2.108, 2.537, 22.143], [9.95, 2.644, 19.917], [10.493, 2.942, 16.173], [3.397, 7.606, 19.627], [10.084, 5.99, 19.766], [3.477, 0.803, 20.044], [2.436, 0.786, 23.956], [5.717, 9.708, 18.136], [1.07, 1.013, 16.45], [0.795, 0.841, 20.254], [7.358, 2.538, 22.143], [3.58, 6.036, 23.532], [3.581, 9.536, 23.53], [6.245, 4.288, 22.432], [3.172, 2.492, 18.213], [2.392, 7.692, 17.813], [9.9, 9.674, 19.882], [2.108, 9.537, 22.142], [6.029, 2.397, 18.345], [0.479, 9.79, 18.2], [6.776, 8.146, 16.452], [0.83, 4.299, 20.265], [8.801, 4.199, 19.719], [5.97, 4.316, 20.274], [8.07, 9.194, 19.388], [1.023, 6.122, 18.361], [4.642, 2.545, 19.775], [0.994, 0.787, 22.431], [8.832, 2.538, 23.532], [10.126, 4.292, 23.901], [10.08, 2.544, 21.946], [0.301, 7.853, 20.288], [7.686, 7.787, 23.956], [0.996, 7.787, 22.428], [8.831, 9.537, 23.531], [2.435, 7.786, 23.955], [10.08, 9.546, 21.945], [10.079, 6.046, 21.945], [4.481, 9.546, 19.792], [5.912, 7.768, 20.193], [1.647, 4.033, 16.227], [4.685, 5.968, 19.85], [2.108, 6.036, 22.142], [2.001, 0.843, 18.512], [6.245, 7.787, 22.431], [0.549, 2.734, 18.233], [6.245, 0.786, 22.43], [5.341, 8.646, 14.193], [7.358, 6.036, 22.144], [10.127, 7.792, 23.901], [8.672, 10.09, 17.115], [3.581, 2.536, 23.532], [4.83, 2.543, 21.948], [4.876, 4.291, 23.903], [4.876, 0.789, 23.903], [4.829, 6.046, 21.947], [4.91, 5.849, 16.16], [4.459, 4.135, 15.775], [4.011, 6.449, 14.502], [5.086, 2.129, 14.82], [9.125, 4.365, 16.685], [2.452, 2.227, 11.855], [6.003, 0.693, 20.278], [7.37, 4.281, 18.088], [4.158, 0.316, 15.708], [1.938, 5.057, 14.201], [1.088, 6.953, 13.927], [5.675, 6.499, 12.544], [7.368, 2.995, 14.962], [8.753, 1.047, 19.8], [6.771, 5.443, 15.805], [5.288, 9.36, 15.958], [9.978, 9.177, 14.516], [9.117, 10.387, 11.815], [8.508, 5.01, 14.856], [5.807, 6.031, 18.103], [10.282, 10.083, 16.288], [4.084, 7.954, 16.591], [9.4, 1.254, 15.196], [3.005, 9.626, 18.263]]}, "structure_after_r2SCAN": {"cell_angstrom": [10.5, 10.5, 29.0], "elements": "O Si O Si O O O Si Si Si Si O O O O O O O Si O O O O O O O O Si Si O O O Si Si Si Si O O O O O Si O Si Si O O Si O O O Si Si Si O O Si O O O O O O O O O O Si Si O O Si O O O Hf Hf O O O O Hf Hf O O Hf O O O Hf Hf O Hf O O O O O O Hf Hf Hf O Hf Hf O O O O O O O O O Hf Hf Hf O O O O Hf Hf O O O Hf O O Hf O Hf Hf O Hf O O O O Hf O O O O Ta O O Dy O O O Dy O Dy O O O O O Ta O Dy Ta O Ta O O O", "tags": "000111001000100001110011001000101100001100001110000111111100111110111110122111221122221221111121112222111211111111122221222222111121212122122222111111111111111111111111", "positions_angstrom": [[5.39, 8.342, 5.675], [2.246, 3.444, 5.758], [2.34, 6.485, 7.743], [3.506, 8.971, 10.669], [9.144, 5.279, 10.391], [7.924, 1.76, 11.519], [1.194, 2.421, 5.041], [0.856, 8.887, 6.257], [8.152, 5.83, 9.197], [4.861, 2.137, 6.373], [2.404, 6.354, 6.114], [0.125, 1.775, 7.366], [7.287, 8.791, 9.595], [1.341, 10.381, 5.82], [5.27, 7.155, 7.99], [6.27, 3.005, 6.385], [5.158, 4.375, 8.233], [3.541, 3.729, 10.08], [1.889, 1.051, 10.924], [3.395, 8.412, 12.184], [3.773, 2.955, 5.466], [7.704, 4.504, 8.269], [0.687, 8.924, 15.788], [6.453, 4.171, 11.706], [3.962, 6.274, 5.745], [1.108, 8.76, 7.854], [2.462, 8.086, 9.884], [6.443, 4.4, 7.238], [5.823, 9.786, 6.288], [7.312, 9.922, 5.699], [0.618, 0.524, 11.685], [1.628, 7.661, 5.518], [2.75, 3.722, 11.485], [6.637, 5.755, 11.662], [0.986, 2.712, 8.346], [5.941, 8.342, 8.846], [6.418, 5.698, 6.246], [5.719, 9.681, 7.917], [3.091, 10.516, 10.64], [9.21, 7.312, 14.797], [4.353, 1.982, 7.924], [0.433, 1.247, 5.862], [5.031, 0.62, 5.815], [8.786, 10.09, 6.252], [-0.06, 8.297, 14.423], [4.95, 8.611, 10.12], [6.467, 1.35, 15.449], [1.553, 7.498, 8.756], [9.752, 8.802, 5.989], [9.444, 0.815, 5.4], [1.853, 4.984, 5.423], [6.51, 2.521, 11.46], [0.22, 5.059, 10.1], [4.538, 7.729, 13.047], [8.144, 2.806, 16.832], [5.504, 1.955, 12.579], [7.711, 2.378, 15.278], [6.86, 6.242, 10.121], [0.121, 3.906, 8.993], [8.699, 10.322, 7.868], [9.701, 9.247, 10.124], [8.704, 7.211, 8.418], [5.841, 2.389, 9.972], [0.586, 6.509, 9.55], [1.576, 1.791, 9.514], [2.088, 3.343, 7.357], [1.299, 4.634, 11.311], [8.743, 8.91, 8.917], [4.691, 3.08, 9.092], [7.831, 6.098, 12.716], [10.016, 4.663, 13.963], [5.295, 6.881, 6.388], [3.237, 6.482, 17.204], [7.454, 1.518, 23.417], [7.126, 10.268, 21.603], [6.896, 8.506, 17.897], [7.005, 1.356, 17.975], [3.252, 5.037, 19.386], [9.895, 1.523, 23.366], [4.598, 10.274, 21.407], [3.347, 4.338, 12.852], [1.89, 4.965, 17.85], [0.764, 5.018, 21.892], [2.203, 5.017, 23.419], [4.645, 8.523, 23.365], [8.6, 6.768, 22.992], [8.363, 7.232, 18.123], [7.454, 5.018, 23.421], [1.877, 3.268, 21.604], [9.725, 3.346, 19.382], [10.331, 3.584, 15.7], [3.178, 8.344, 19.148], [9.908, 6.716, 19.226], [3.253, 1.508, 19.536], [2.204, 1.517, 23.418], [5.493, 10.388, 17.614], [0.902, 1.697, 15.924], [0.576, 1.555, 19.736], [7.126, 3.27, 21.605], [3.349, 6.768, 22.993], [3.35, 10.267, 22.992], [6.014, 5.02, 21.893], [2.996, 3.191, 17.707], [2.233, 8.401, 17.319], [9.69, 10.401, 19.336], [1.876, 10.268, 21.604], [5.873, 3.1, 17.868], [0.321, 10.497, 17.68], [6.741, 8.927, 16.006], [0.627, 5.012, 19.728], [8.608, 4.921, 19.22], [5.759, 5.038, 19.744], [7.847, 9.922, 18.912], [0.855, 6.832, 17.829], [4.446, 3.24, 19.255], [0.763, 1.518, 21.893], [8.6, 3.269, 22.994], [9.895, 5.024, 23.362], [9.849, 3.275, 21.408], [0.107, 8.581, 19.756], [7.455, 8.518, 23.418], [0.764, 8.518, 21.89], [8.6, 10.268, 22.993], [2.204, 8.517, 23.416], [9.848, 10.277, 21.406], [9.848, 6.777, 21.407], [4.274, 10.252, 19.269], [5.686, 8.487, 19.693], [1.494, 4.721, 15.74], [4.441, 6.67, 19.316], [1.876, 6.767, 21.604], [1.813, 1.547, 18.013], [6.014, 8.518, 21.892], [0.395, 3.4, 17.741], [6.013, 1.518, 21.892], [5.311, 8.933, 13.821], [7.127, 6.767, 21.606], [9.895, 8.523, 23.363], [8.542, 10.766, 16.653], [3.349, 3.267, 22.994], [4.599, 3.274, 21.41], [4.644, 5.022, 23.365], [4.645, 1.52, 23.364], [4.598, 6.777, 21.408], [4.766, 6.39, 15.827], [4.528, 4.628, 15.719], [3.785, 6.795, 14.192], [4.724, 2.768, 14.286], [9.014, 5.036, 16.278], [2.463, 2.209, 11.92], [5.778, 1.396, 19.743], [7.176, 4.949, 17.614], [4.003, 0.854, 15.063], [1.652, 5.55, 13.666], [0.949, 7.537, 13.486], [5.411, 6.66, 12.225], [7.244, 3.731, 14.525], [8.541, 1.759, 19.256], [6.646, 6.184, 15.386], [5.156, 9.95, 15.46], [9.769, 9.763, 14.005], [9.158, 10.526, 11.777], [8.346, 5.649, 14.481], [5.679, 6.742, 17.663], [10.11, 10.764, 15.771], [3.947, 8.588, 16.133], [9.193, 1.889, 14.716], [2.828, 10.338, 17.721]]}, "notes_on_the_results": {"known_limit": "Where our DFT code holds a lanthanide's 4f shell in the core, it uses pslibrary's PAW files with an added f projector. That projector was set by agreement with VASP, so a repeat in VASP isn't wholly independent. "}, "run_times": ["melt and quench of 2 cells with the learned potential PET-MAD, 64 runs (168 atoms): 2,017 to 6,355 s each on 4 vCPUs (AMD EPYC, Intel Xeon).", "r²SCAN relaxation in our DFT code, 128 runs (168 atoms): 111 to 1,017 s each on 16 vCPUs (AMD EPYC, Intel Xeon).", "HSE06 single point in our DFT code, 4 runs (168 atoms): 610 to 1,222 s each on 16 vCPUs (AMD EPYC, Intel Xeon)."]}